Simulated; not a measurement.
{"formula": "NaNpBr4", "space_group": "Imma", "property": "effective masses", "method": {"name": "r²SCAN+rVV10 without spin–orbit coupling or phonons, as the bare bands' conductivity masses, averaged over each edge's carriers at 300 K", "program": "The DFT code and BoltzTraP2 26.3.1"}, "notes": ["A carrier's mass is the harmonic mean over directions.", "The distance to the next band is the least at one k-point, among the states within 0.1 eV of the edge.", "The masses are averaged over magnetic domains.", "The moments are held in their order, which a real crystal may have lost at 300 K. Another order, even of nearly the same energy, can halve or double a heavy mass.", "Values are capped at 50 mₑ. A heavier mass is only rough, and the interpolation's noise can make it far too light.", "In reality an actinide's 5f bands are much changed by spin–orbit coupling and by correlation, which are left out, so the figures for any edge that is made of them are only a rough guide.", "The remaining notes are on the crystal's structure and ground state.", "A partly filled 5f shell has several states in r²SCAN, and a calculation can end in one that is up to 0.1 eV per atom above the lowest, with another gap and another ranking of the magnetic orders.", "The ground state's moments on neptunium are the spins alone, without the orbital moments that spin–orbit coupling brings. The real moments on neptunium, and their order, may be quite different, or they may vanish.", "r²SCAN puts the filled 5f levels of neptunium too high and the empty ones too low, so the real gap may be much wider than r²SCAN's, as it was by 1.5 to 2 eV in our tests of three dioxides.", "r²SCAN+rVV10 can choose the wrong magnetic order, or give one to a crystal that really has none."], "caution": "Some of these results are doubtful; see the notes after them.", "structure": {"cell": {"a": 8.123, "b": 8.679, "c": 11.706}, "sites": [["Na", "4c", 0.25, 0.25, 0.25], ["Np", "4a", 0, 0, 0], ["Br", "8h", 0, 0.0128, 0.2432], ["Br", "8i", 0.2435, 0.25, 0.9976]], "relaxed_in": "r²SCAN+rVV10", "starting_structure": "a calculated one from the Alexandria database"}, "values": {"electron_mass_mₑ": 22, "electron_masses_by_direction_mₑ": {"along b": 7.9, "along c": "over 50", "along a": "over 50"}, "electron_density_of_states_mass_mₑ": 12, "effective_density_of_conduction_states_at_300_K_per_cm3": 1.1e+21, "distance_to_the_next_conduction_band_of_its_spin_eV": 0.0, "hole_mass_mₑ": 3.2, "hole_masses_by_direction_mₑ": {"along b": 1.1, "along c": "over 50", "along a": "over 50"}, "hole_density_of_states_mass_mₑ": 6.0, "effective_density_of_valence_states_at_300_K_per_cm3": 3.7e+20, "distance_to_the_next_valence_band_of_its_spin_eV": 0.04}, "ground_state": {"method": "r²SCAN+rVV10", "program": "dft", "energy_above_hull_meV_per_atom": 80, "magnetic_order": "antiferromagnetic", "kind_of_order_is_decided_in_this_method": false}, "notes_on_the_results": {"notes": ["Electrons: 7.91 mₑ along b, 130 along c and 280 along a, with a harmonic mean of 21.8. Their density-of-states mass, with all bands and valleys, is 12.2 mₑ. At the edge's own wavevector, the next band of its spin lies 0.06 eV higher. Among the states within 0.1 eV of the edge, that vertical distance falls to zero.", "Holes: 1.09 mₑ along b, 190 along c and 400 along a, with a harmonic mean of 3.23. Their density-of-states mass, with all bands and valleys, is 6.01 mₑ. At the edge's own wavevector, the next band of its spin lies 0.13 eV lower. Among the states within 0.1 eV of the edge, that vertical distance falls to about 0.04 eV.", "The gap of these bands, 1.69 eV, is well under HSE06's, 3.13, so their edges may be other states than the real ones, or have other shapes.", "The magnetic cell is twice as large as the crystal's primitive cell. That folds the bands, so the next band can be the same one, brought from another wavevector.", "The remaining notes are on the crystal's structure and ground state.", "Its orders lie further apart than couplings of spins could put them, mostly by their fillings of the 5f orbitals, so the order is in doubt."], "on_the_method": {"known_error": "We have no test on magnets or on bands as narrow as its electrons' and holes', whose masses depend strongly on the functional, and whose real carriers often hop as small polarons."}}, "run_times": {"this_property": ["r²SCAN+rVV10 single point with band energies, 6 runs (24 atoms, 63 k-points, spin-polarised): from 7.0 min (bands at 21 k-points) to 23 min (bands at 320 k-points) on 16 vCPUs (Intel Xeon), summing to 73 min.", "BoltzTraP2, band interpolation and Boltzmann transport (24 atoms, 30 bands, 406 irreducible k-points): 9 s on 4 vCPUs (AMD EPYC).", "Together these used 20 vCPU-hours."]}}